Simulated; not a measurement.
{"formula": "GaAlF6", "space_group": "R-3", "property": "effective masses", "method": {"name": "r²SCAN without spin–orbit coupling or phonons, as the bare bands' conductivity masses, averaged over each edge's carriers at 300 K", "program": "The DFT code and BoltzTraP2 26.3.1", "known_error": "We have no test on bands as narrow as its holes', whose masses depend strongly on the functional, and whose real carriers often hop as small polarons, while in our tests the electrons' masses of 12 semiconductors were 8% off HSE06's."}, "notes": ["A carrier's mass is the harmonic mean over directions.", "The distance to the next band is the least at one k-point, among the states within 0.1 eV of the edge.", "The remaining notes are on the crystal's structure and ground state.", "The gap of a halide in r²SCAN is typically 25 to 35% too narrow, by our tests."], "structure": {"cell": {"a": 4.903, "c": 12.792}, "sites": [["Ga", "3a", 0, 0, 0], ["Al", "3b", 0, 0, 0.5], ["F", "18f", 0.0082, 0.3986, 0.2481]], "relaxed_in": "r²SCAN", "starting_structure": "a calculated one from the Alexandria database"}, "values": {"electron_mass_mₑ": 0.59, "electron_masses_by_direction_mₑ": {"in the ab plane": 0.61, "along c": 0.56}, "electron_density_of_states_mass_mₑ": 0.58, "effective_density_of_conduction_states_at_300_K_per_cm3": 1.1e+19, "conduction_bottom_at": "Γ", "distance_to_the_next_conduction_band_eV": "over 5", "hole_mass_mₑ": 7.7, "hole_masses_by_direction_mₑ": {"in the ab plane": 9.8, "along c": 5.3}, "hole_density_of_states_mass_mₑ": 16, "effective_density_of_valence_states_at_300_K_per_cm3": 1.6e+21, "valence_top_at": "Γ", "distance_to_the_next_valence_band_eV": 0.0}, "ground_state": {"method": "r²SCAN", "program": "dft", "energy_above_hull_meV_per_atom": 4, "magnetic_order": "none"}, "notes_on_the_results": {"notes": ["Electrons, whose edge lies at Γ: 0.61 mₑ in the ab plane and 0.56 along c, with a harmonic mean of 0.59. Their density-of-states mass, with all bands and valleys, is 0.58 mₑ. At the edge's own wavevector, the next band lies 5.83 eV higher. Among the states within 0.1 eV of the edge, that vertical distance falls to about 5.62 eV.", "Two bands meet at the valence top."]}, "run_times": {"this_property": ["r²SCAN single point with band energies, 6 runs (8 atoms, 100 k-points): from 6 s (bands at 1 k-point) to 16 s (bands at 320 k-points) on 4 vCPUs (AMD EPYC), summing to 58 s.", "BoltzTraP2, band interpolation and Boltzmann transport (8 atoms, 7 bands, 490 irreducible k-points): 10 s on 4 vCPUs (AMD EPYC).", "Together these used 4.5 vCPU-minutes."]}}